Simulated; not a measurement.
{"formula": "Fe2RhPd3", "space_group": "Cmmm", "property": "magnetic moments under pressure", "method": {"name": "r²SCAN, from cells of slightly less and more volume with the shape and atoms relaxed, at 0 K", "program": "dft", "known_error": "In our tests of r²SCAN on three strongly magnetic metals, the net moment's fall with pressure was within 12% of the measured one in two of them, but three times too small in YFe₂, and in 29 crystals whose d ln m/d ln V was 1 or more, another meta-GGA found no magnetic order in half, and typically differed by a factor of two in the rest."}, "notes": ["The remaining notes are on the crystal's structure and ground state.", "r²SCAN puts the magnetic metals Cr, Fe and Co too low in energy beside many of their compounds, so one that has been made can seem unstable, most of all where that element is among its competing phases.", "r²SCAN can give a metal moments that are too large, or that the real one lacks, and can choose the wrong order."], "caution": "The crystal's structure or ground state is in some doubt; see the notes after the results.", "values": {"log_moment_slope_with_log_volume": 0.33, "hydrostatic_bulk_modulus_GPa": 189}, "structure": {"cell": {"a": 3.989, "b": 11.558, "c": 3.664}, "sites": [["Fe", "4i", 0, 0.3408, 0], ["Rh", "2c", 0.5, 0, 0.5], ["Pd", "2a", 0, 0, 0], ["Pd", "4j", 0, 0.1714, 0.5]], "relaxed_in": "r²SCAN", "starting_structure": "a calculated one from the Alexandria database"}, "ground_state": {"method": "r²SCAN", "program": "dft", "energy_above_hull_meV_per_atom": 65, "magnetic_order": "ferromagnetic"}, "notes_on_the_results": {"notes": ["With 2% less and more volume (steps of 0.02 in ln V), and the shape and atoms relaxed, in the same magnetic order, the pressure changes by +3.98 and −3.60 GPa, which is a bulk modulus of 189 GPa. Each 1% of volume changes a by 0.39%, b by 0.37% and c by 0.24%.", "The integral of the spin density's size, which is 1.60 μB per atom, changes by −0.67% when squeezed and by +0.64% when stretched, so d ln m/d ln V is 0.33. The net moment changes by −0.051 and +0.049 μB per formula unit.", "The remaining notes are on the crystal's structure and ground state.", "The ground state leaves out spin–orbit coupling, which is strong on Rh, and can change or remove the moments, and with them the order and any gap."]}, "run_times": {"this_property": ["r²SCAN relaxation in a fixed cell, 8 runs (6 atoms, 1,080 k-points, spin-polarised): from 12 s (2 steps) to 26 s (4 steps) on 16 vCPUs (AMD EPYC), summing to 2.5 min."]}}